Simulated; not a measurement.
{"formula": "CrPd3Pt4", "space_group": "I4/mmm", "property": "magnetocrystalline anisotropy and orbital moments", "method": {"name": "r²SCAN with spin–orbit coupling, in the projected form, by second variation, summed by tetrahedra", "program": "dft", "known_error": "On 20 ferromagnetic metals in our tests, given their measured structures and orders, it had the measured easy direction for 16 and the anisotropy constant within a factor of two for 10, but another order can reverse its sign. r²SCAN has no unique form for spins that can tilt. On 60 random magnets with small cells, in the DFT code but with smearing, older PAW data and coarser k-meshes, the spin–orbit part in its multicollinear form, which we trust less, differed from the projected form's by a median of 21%, and had the other sign for 6. In the projected form, second variation came within 10% of self-consistent runs for 56 of the 58 of those that had both."}, "notes": ["With so heavy an element, second variation can be a third off a self-consistent result.", "The anisotropy is for 0 K, and includes the dipolar energy. We haven't tested the orbital moments against measurements.", "An element's sites are numbered as they come in the structure.", "The remaining notes are on the crystal's structure and ground state.", "r²SCAN puts the magnetic metals Cr, Fe and Co too low in energy beside many of their compounds, so one that has been made can seem unstable, most of all where that element is among its competing phases.", "r²SCAN can give a metal moments that are too large, or that the real one lacks, and can choose the wrong order."], "structure": {"cell": {"a": 3.896, "c": 15.699}, "sites": [["Cr", "2a", 0, 0, 0], ["Pd", "2b", 0, 0, 0.5], ["Pd", "4e", 0, 0, 0.2515], ["Pt", "8g", 0, 0.5, 0.1213]], "relaxed_in": "r²SCAN", "starting_structure": "a calculated one from the Alexandria database"}, "values": {"anisotropy_constant_MJ_per_m3": -2.54, "anisotropy_energy_meV_per_magnetic_atom": -1.9, "easy_plane_at_right_angles_to": "c", "direction_is_clear_of_the_k_point_error": true, "field_that_turns_it_out_of_the_plane_T": 19, "spin_magnetisation_T": 0.33, "orbital_moments_μB": {"spins along c": {"Cr": 0.082, "Pd1": 0.003, "Pd2": 0.014}, "spins along a": {"Cr": 0.13, "Pd1": -0.011, "Pd2": 0.019}}}, "ground_state": {"method": "r²SCAN", "program": "dft", "energy_above_hull_meV_per_atom": 7, "magnetic_order": "ferromagnetic"}, "notes_on_the_results": {"notes": ["Spin–orbit coupling is added to the collinear state by second variation. In r²SCAN the spin moments within atomic spheres are Cr 3.01, Pd1 0.24 μB.", "The spins lie in the plane at right angles to c. Along c they cost 1.89 meV per magnetic atom more, so K = −2.54 MJ/m³, to within about 0.21 from the k-points and how they are summed.", "In meV per magnetic atom, the energy along a less that along c is made of −2.15 from spin–orbit coupling in second variation with smearing, +0.31 from removing the smearing and −0.04 from the dipolar fields between the atoms (without a sample's shape). Half the change in each element's spin–orbit energy is Cr +0.36, Pd −0.64, Pt −1.57. That splits what two elements cause together equally between them, and would add up to the first part if second order were exact.", "Orbital moments are means over a site's atoms, projected on orthogonalised (Löwdin) atomic orbitals, in second variation, and positive where parallel to the atom's spin.", "As a magnet it has no easy axis, and so no magnetic hardness.", "The dipolar part is summed over the spin density of the run without spin–orbit coupling. It leaves out each atom's field on itself, taking an atom to be all the points that lie nearest to it. With touching spheres as the atoms, it would be −0.05 meV per magnetic atom, in place of −0.04.", "In its projected form, r²SCAN sees the spin density only along the direction that is being tested, so a tilt of the spins away from that direction has no exchange field.", "The finest k-mesh has 13,824 points. The directions' energies are summed on it by tetrahedra, which have no smearing but converge more slowly with the k-mesh. The density, the spin and orbital moments and the elements' shares have a Gaussian smearing of 0.1 eV. The PAW data and the cutoff, of 627 eV, are the defaults of the DFT code."]}, "run_times": {"this_property": ["r²SCAN single point (8 atoms, 512 k-points, spin-polarised): 40 s on 4 vCPUs (Intel Xeon).", "NumPy and SciPy, dipolar sum over the spin density: 5 s on 4 vCPUs (Intel Xeon).", "r²SCAN single point with force-theorem magnetic anisotropy, continued from the converged state, 3 runs (8 atoms, 512 k-points, spin-polarised): from 1.7 min to 11 min (13,824-point k-mesh for the non-self-consistent bands) on 4 vCPUs (Intel Xeon), summing to 17 min.", "Together these used 72 vCPU-minutes."]}}